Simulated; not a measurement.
{"title": "On HfF₄(100) with one added HfF₄ unit, one Hf atom takes 1 HCOO in exchange for the surface's halide", "sort": "ligand exchange", "process": "A model of a step in thermal atomic layer etching. Materials and reagents are varied systematically, so this pair needn't be a known or workable etch.", "surface": "HfF₄(100) with one added HfF₄ unit. The reacting atom is the added Hf. As prepared it has 6 F as neighbours, of which 2 F are terminal. But the starting surface here is a rebuilt form that a search found, 0.09 eV below the prepared one in r²SCAN+rVV10, in which the Hf atom has 6 F as neighbours.", "notation": "Each energy is that of its equation's right side less the left, so it's negative where energy is released. What isn't in square brackets is a gas.", "series": [{"series": "On fluorides and fluorinated surfaces, a metal atom takes 1 HCOO in exchange for the surface's halide", "what_changes": "the surface", "here": "HfF₄(100) with one added HfF₄ unit"}, {"series": "On surfaces of HfF₄, a metal atom takes 1 HCOO in exchange for the surface's halide", "what_changes": "the face or the site", "here": "HfF₄(100) with one added HfF₄ unit"}, {"series": "On HfF₄(100) with one added HfF₄ unit, one Hf atom takes 1 of an anionic ligand in exchange for the surface's halide", "what_changes": "the ligand", "here": "HCOO"}, {"series": "On HfF₄(100) with one added HfF₄ unit, one Hf atom takes one HCOO after another", "what_changes": "their number", "here": 1}], "method": {"slab": "The slab was cut from the crystal, at r²SCAN+rVV10's lattice, as a stoichiometric and nonpolar one whose ending the learned potential PET-MAD chose. Both its sides were relaxed in r²SCAN+rVV10 before its lowest atoms were held. One formula unit was then put on top, in the lowest place that the potential found, as a model of a rough surface. A search with that potential then led to a lower form of its top, which DFT confirmed and relaxed. For this record DFT relaxed all but the 54 held atoms of the slab's 165 (Hf₃₃F₁₃₂), in a periodic cell of 12.51 by 12.51 Å at 104° (1.52 nm²) that is 35 Å high.", "dft": "Plane-wave PAW DFT in our DFT code, with a cutoff of 570 eV (around which the plane waves fade out), the Γ point alone, Gaussian smearing of 0.02 eV and a dipole correction. Each gas is one molecule in a box, at the same cutoff. Structures were converged on r²SCAN+rVV10's own forces, to 0.03 eV/Å unless a doubt says otherwise, by our optimiser, in which a learned potential only chooses the next point. Each energy is then a single point with a search for lower electronic states, magnetic ones included. The values in HSE06-D3(BJ), rev-vdW-DF2, RPBE and ωB97M-V are such single points on r²SCAN+rVV10's structures, and not those methods' own minima or saddles. RPBE has no dispersion term, so can put a state that dispersion binds, as it does a large adsorbed molecule, far too high.", "search": "Each changed surface was searched with the potential PET-MAD-S 1.6, learned from r²SCAN without spin, with D3(BJ) added, in 144 to 480 relaxations from random starts, short hot dynamics, ligands placed anew and hops of anions. Only forms in which every ligand is whole and bonded to the reacting atom, and no other metal atom has moved by over 1.6 Å, were counted. Those counts include a deeper search, from new starts and with more moves of anions, for the surface without its Hf atom and 4 F. The vacancy was also searched without the limit on moves, which gained 0.1 eV at most. More starts were then made from these states' forms and their relatives' (with other ligands, or more or fewer, on this slab or a like one), and most were first relaxed and ranked with a second learned potential. Such a start led DFT to the given form of [the starting surface] and [the surface with 1 HCOO on its Hf atom and 1 F fewer]. This record's counts and times leave out that ranking, and the starts that weren't kept. Molecules' shapes and spins were searched with the learned potential OrbMol-v2. DFT relaxed the lowest one or few of each, and its own lowest is given. A lower form may exist.", "crystal": "The bulk crystal is HfF₄ in the space group C2/c, relaxed in r²SCAN+rVV10, with a 3×3×4 mesh of k-points."}, "known_errors": ["This sort missed our check against the temperatures at which chlorosilanes and TiCl₄ begin to etch fluoride powders, which tests only an order. Over 17 cases, the energy of an atom's whole removal from one flat face in r²SCAN+rVV10 put 28 of 38 like pairs (74%) in the measured order, where the mark was 75% and chance gives 50%. Those cases rest on seven slabs, and no other ligand or sort of surface was tested.", "A search with twice the effort and another seed led DFT to a form of one of the changed surfaces over 0.1 eV lower in 11 of 46 repeated cases (by up to 1.33 eV). Those repeats were made without any deeper search. On halides, slabs with 1.5 to 2.1 times the atoms changed 12 cases' energies by 0.076 eV on average (2.1% of their mean size), and by at most 0.22. VASP, on the same structures and where it found the same total moments, changed 26 cases' energies by 0.035 eV on average (1.3% of their mean size), and by at most 0.18. A finer k-mesh changed 24 cases' energies by 0.007 eV on average (0.2% of their mean size), and by at most 0.08.", "With two or more ligands on the atom, one search alone can miss a far lower form. ", "Molecules and crystals passed our check of the changes between like cases, against measured or tabulated enthalpies, which include the vibrations that these energies lack. r²SCAN+rVV10's mean errors, with their shares of the enthalpies' mean size, were 0.17 eV (5%) for 19 sublimations of halides, 0.10 eV (9%) for 13 gaseous dimers and adducts, 0.31 eV (33%) for 9 gas reactions that each exchange two to four F for Cl (half of it from InF₃ alone) and 0.33 eV (35%) for 4 reactions that form gaseous acetylacetonates. In the first two groups its values mostly lie above the enthalpies. On r²SCAN+rVV10's structures the four shares were 4, 8, 50 and 52% in HSE06-D3(BJ); 11, 10, 39 and 46% in rev-vdW-DF2; 43, 42, 41 and 53% in RPBE; 4, 5, 35 and 24% in ωB97M-V.", "Energies are electronic ones, extrapolated to no smearing, with no zero-point, thermal or entropy terms and no spin–orbit coupling. They hold for this slab and coverage, and the slab's size wasn't varied for this case.", "These are differences between minima. No barrier was calculated, nor any decomposition of the ligands, and each gas is the one written molecule, though some would condense or form larger ones."], "values": [{"quantity": "energy to take up the last ligand from its acid", "definition": "[the starting surface] + HCOOH → [the surface with 1 HCOO on its Hf atom and 1 F fewer] + HF", "eV": {"r²SCAN+rVV10": -0.65, "HSE06-D3(BJ)": -0.75, "rev-vdW-DF2": -0.63, "RPBE": -0.45, "ωB97M-V": -0.68}, "agreement": "The 4 methods with dispersion agree on the sign, and span 0.12 eV, or 18% of r²SCAN+rVV10's value. RPBE, without dispersion, has the same sign as r²SCAN+rVV10."}, {"quantity": "energy for the atom to leave with its ligands", "definition": "[the surface with 1 HCOO on its Hf atom and 1 F fewer] → [the surface without its Hf atom and 4 F] + HfF₃(HCOO)", "eV": {"r²SCAN+rVV10": 3.04, "HSE06-D3(BJ)": 2.56, "rev-vdW-DF2": 2.15, "RPBE": 0.08, "ωB97M-V": 3.11}, "agreement": "The 4 methods with dispersion agree on the sign, and span 0.96 eV, or 32% of r²SCAN+rVV10's value. RPBE, without dispersion, has the same sign as r²SCAN+rVV10."}, {"quantity": "energy for the atom to leave as its plain halide", "definition": "[the starting surface] → [the surface without its Hf atom and 4 F] + HfF₄", "eV": {"r²SCAN+rVV10": 2.21, "HSE06-D3(BJ)": 1.61, "rev-vdW-DF2": 1.27, "RPBE": -0.78, "ωB97M-V": 2.27}, "agreement": "The 4 methods with dispersion agree on the sign, and span 1.00 eV, or 45% of r²SCAN+rVV10's value. RPBE, without dispersion, has the opposite sign to r²SCAN+rVV10."}, {"quantity": "energy of the whole removal from this site", "definition": "[the starting surface] + HCOOH → [the surface without its Hf atom and 4 F] + HfF₃(HCOO) + HF", "eV": {"r²SCAN+rVV10": 2.39, "HSE06-D3(BJ)": 1.81, "rev-vdW-DF2": 1.52, "RPBE": -0.38, "ωB97M-V": 2.42}, "agreement": "The 4 methods with dispersion agree on the sign, and span 0.90 eV, or 38% of r²SCAN+rVV10's value. RPBE, without dispersion, has the opposite sign to r²SCAN+rVV10."}, {"quantity": "energy of the whole removal from the bulk crystal", "definition": "[one Hf atom's share of the bulk crystal] + HCOOH → HfF₃(HCOO) + HF", "eV": {"r²SCAN+rVV10": 2.91, "HSE06-D3(BJ)": 2.58, "rev-vdW-DF2": 2.23, "RPBE": 0.89, "ωB97M-V": 2.93}, "agreement": "The 4 methods with dispersion agree on the sign, and span 0.70 eV, or 24% of r²SCAN+rVV10's value. RPBE, without dispersion, has the same sign as r²SCAN+rVV10."}], "notes": ["HSE06-D3(BJ), rev-vdW-DF2 and above all RPBE put the prepared surface below the rebuilt one, which shifts their values wherever only one side is rebuilt.", "With 1 HCOO, 1 of the surface's own F has gone to a new site, and that state's energy includes this, on which the methods can differ much."], "states": {"about": "All of these are r²SCAN+rVV10's, unless a key names another method. An atom's number is its place in the cell, and a bonded neighbour is any atom within about 1.3 times the sum of the covalent radii. A slab's gap and edges are those of the whole thin slab at its k-points, surface states and underside included, so they aren't the material's own. Where a molecule has no bound empty level, its LUMO is a state of its box. The dipole is the whole cell's, and is positive where its positive end is on top. Numbers differ from state to state. Positions are those of the reacting atom, its ligands and their bonded neighbours, or of the atoms around a vacancy, with the vacuum along +z.", "each": [{"state": "the starting surface", "formula": "Hf₃₃F₁₃₂", "other_starts_relaxed_by_dft_lie_higher_by_eV": [0.09], "bonded_neighbours_Å": {"Hf161": "F165 1.88, F150 1.98, F163 2.03, F162 2.05, F144 2.06, F164 2.07"}, "bonds_that_tie_it_to_the_surface_Å": {"Hf161": [1.98, 2.03, 2.05, 2.06, 2.07]}, "bader_charges_e": {"Hf161": 2.91}, "gap_eV": {"r²SCAN+rVV10": 5.83, "HSE06-D3(BJ)": 7.43}, "band_edges_from_the_vacuum_eV": {"r²SCAN+rVV10": {"highest_filled": -10.15, "lowest_empty": -4.32}, "HSE06-D3(BJ)": {"highest_filled": -11.32, "lowest_empty": -3.89}}, "dipole_e_Å": 0.37, "positions_Å": "F144 2.66 -0.51 17.29; F150 2.11 -2.61 18.68; Hf161 2.89 -0.89 19.29; F162 3.44 1.08 19.09; F163 0.98 -0.21 19.30; F164 4.79 -1.47 18.71; F165 3.14 -1.11 21.14"}, {"state": "the surface with 1 HCOO on its Hf atom and 1 F fewer", "formula": "Hf₃₃CHO₂F₁₃₁", "other_starts_relaxed_by_dft_lie_higher_by_eV": [0.21, 0.22, 0.23, 0.32], "bonded_neighbours_Å": {"Hf161": "F162 1.88, F164 1.97, F163 2.04, F150 2.06, F144 2.08, O165 2.10"}, "bonds_that_tie_it_to_the_surface_Å": {"Hf161": [1.97, 2.04, 2.06, 2.08]}, "ligands'_bonds_to_metal_atoms_Å": ["HCOO: O165–Hf161 2.10, O167–Hf32 2.11"], "rise_from_its_starting_place_Å": 0.3, "bader_charges_e": {"Hf161": 2.89, "O165": -1.27, "O167": -1.25, "sum over the ligands": -0.65}, "gap_eV": {"r²SCAN+rVV10": 5.45, "HSE06-D3(BJ)": 6.85}, "band_edges_from_the_vacuum_eV": {"r²SCAN+rVV10": {"highest_filled": -9.54, "lowest_empty": -4.09}, "HSE06-D3(BJ)": {"highest_filled": -10.51, "lowest_empty": -3.66}}, "dipole_e_Å": 0.56, "positions_Å": "Hf32 2.21 -4.03 17.00; F144 3.31 0.87 18.78; F150 2.05 -2.19 18.11; Hf161 2.82 -0.98 19.59; F162 2.95 -0.34 21.35; F163 0.96 -0.20 19.30; F164 4.59 -1.28 18.78; O165 2.97 -2.89 20.45; C166 2.98 -4.11 20.11; O167 2.65 -4.57 18.99; H168 3.31 -4.83 20.87"}, {"state": "HCOOH", "formula": "CH₂O₂", "bonded_neighbours_Å": {"H1": "O2 0.97"}, "bader_charges_e": {"H1": 0.59, "O4": -1.21}}, {"state": "HF", "formula": "HF", "bonded_neighbours_Å": {"H1": "F2 0.92"}, "bader_charges_e": {"H1": 0.72, "F2": -0.72}}, {"state": "the surface without its Hf atom and 4 F", "formula": "Hf₃₂F₁₂₈", "other_starts_relaxed_by_dft_lie_higher_by_eV": [0.29], "bonded_neighbours_Å": {"F144": "Hf24 1.88", "F149": "Hf32 1.87", "F160": "Hf29 1.87", "Hf24": "F144 1.88, F145 1.91, F123 2.11, F118 2.12, F132 2.16, F117 2.19, F133 2.23", "Hf25": "F143 1.87, F133 2.01, F119 2.02, F110 2.02, F124 2.04, F116 2.11", "Hf32": "F149 1.87, F111 2.06, F138 2.06, F135 2.07, F115 2.09, F140 2.13, F137 2.18", "Hf27": "8 F at 2.06 to 2.13"}, "gap_eV": {"r²SCAN+rVV10": 6.04, "HSE06-D3(BJ)": 7.61}, "dipole_e_Å": 0.0, "positions_Å": "Hf24 2.93 2.69 17.87; Hf25 -0.49 0.46 17.83; Hf27 2.47 -0.37 15.09; Hf32 2.19 -4.04 16.97; F144 3.65 1.93 19.43; F149 2.15 -3.84 18.83; F160 5.85 -2.02 18.85"}, {"state": "HfF₃(HCOO)", "formula": "HfCHO₂F₃", "bonded_neighbours_Å": {"Hf1": "F4 1.88, F3 1.88, F2 1.89, O7 2.16, O5 2.23, C6 2.55"}, "bader_charges_e": {"Hf1": 2.77, "F2": -0.7, "F3": -0.69, "F4": -0.69, "O5": -1.24, "O7": -1.24}, "homo_lumo_gap_eV": {"r²SCAN+rVV10": 6.25, "HSE06-D3(BJ)": 7.67}, "positions_Å": "Hf1 8.18 7.81 8.89; F2 9.12 6.20 8.58; F3 6.64 7.23 9.80; F4 9.35 8.78 10.00; O5 7.20 9.62 8.04; C6 7.53 9.23 6.88; O7 8.17 8.14 6.75; H8 7.26 9.82 6.00"}, {"state": "HfF₄", "formula": "HfF₄", "bonded_neighbours_Å": {"Hf1": "F5 1.89, F2 1.89, F4 1.89, F3 1.89"}, "bader_charges_e": {"Hf1": 2.78, "F5": -0.69}}]}, "run_times": ["r²SCAN+rVV10 relaxation in our DFT code, with the learned potential PET-MAD choosing the steps, 11 runs (160 to 168 atoms): 95 to 313 s each on 16 vCPUs (AMD EPYC, AMD EPYC 9755, Intel Xeon).", "r²SCAN+rVV10 single point in our DFT code, with a search for lower electronic states, 11 runs (160 to 168 atoms): 218 to 588 s each on 16 vCPUs (AMD EPYC, AMD EPYC 9755, Intel Xeon).", "search for low forms with the learned potential PET-MAD and D3(BJ), 5 runs (160 to 168 atoms): 2,666 to 6,063 s each on 16 vCPUs (AMD EPYC).", "search for low forms with the learned potential PET-MAD and D3(BJ) (165 atoms): 3,298 s on 32 vCPUs (AMD EPYC).", "rev-vdW-DF2 single point in our DFT code, with a search for lower electronic states, 4 runs (160 to 168 atoms): 113 to 278 s each on 16 vCPUs (AMD EPYC, AMD EPYC 9755, Intel Xeon).", "RPBE single point in our DFT code, with a search for lower electronic states, 4 runs (160 to 168 atoms): 76 to 244 s each on 16 vCPUs (AMD EPYC, AMD EPYC 9755).", "HSE06-D3(BJ) single point in our DFT code, with a search for lower electronic states, 2 runs (165 to 168 atoms): 26 to 33 s each on one H100.", "ωB97M-V single point in our DFT code, with a search for lower electronic states, 2 runs (165 to 168 atoms): 86 to 124 s each on one H100.", "search for a molecule's low forms with the learned potential OrbMol-v2, 4 runs (2 to 8 atoms): 11 to 18 s each on 8 vCPUs (AMD EPYC, Intel Xeon).", "r²SCAN+rVV10 relaxation of a molecule in our DFT code, with the learned potential OrbMol-v2 choosing the steps, 4 runs (2 to 8 atoms): 12 to 39 s each on 16 vCPUs (AMD EPYC).", "r²SCAN+rVV10 single point of a molecule in our DFT code, with a search for lower electronic states, 4 runs (2 to 8 atoms): 32 to 99 s each on 8 vCPUs (AMD EPYC).", "rev-vdW-DF2 single point of a molecule in our DFT code, with a search for lower electronic states, 4 runs (2 to 8 atoms): 18 to 60 s each on 8 vCPUs (AMD EPYC).", "RPBE single point of a molecule in our DFT code, with a search for lower electronic states, 4 runs (2 to 8 atoms): 9 to 43 s each on 8 vCPUs (AMD EPYC).", "HSE06-D3(BJ) single point of a molecule in our DFT code, with a search for lower electronic states, 2 runs (2 to 5 atoms): 19 to 28 s each on 8 vCPUs (AMD EPYC).", "ωB97M-V single point of a molecule in our DFT code, with a search for lower electronic states, 2 runs (2 to 5 atoms): 66 to 72 s each on 8 vCPUs (AMD EPYC).", "HSE06-D3(BJ) single point in our DFT code, with a search for lower electronic states, 2 runs (160 atoms): 26 to 27 s each on one H200.", "ωB97M-V single point in our DFT code, with a search for lower electronic states, 2 runs (160 atoms): 71 to 72 s each on one H200.", "HSE06-D3(BJ) single point of a molecule in our DFT code, with a search for lower electronic states, 2 runs (5 to 8 atoms): 11 to 17 s each on one H200.", "ωB97M-V single point of a molecule in our DFT code, with a search for lower electronic states (8 atoms): 22 s on one H200.", "ωB97M-V single point of a molecule in our DFT code, with a search for lower electronic states (5 atoms): 17 s on one H100.", "r²SCAN+rVV10 single point of the bulk crystal in our DFT code, with a search for lower electronic states (30 atoms): 32 s on 16 vCPUs (AMD EPYC).", "rev-vdW-DF2 single point of the bulk crystal in our DFT code, with a search for lower electronic states (30 atoms): 13 s on 16 vCPUs (AMD EPYC).", "RPBE single point of the bulk crystal in our DFT code, with a search for lower electronic states (30 atoms): 12 s on 16 vCPUs (AMD EPYC).", "HSE06-D3(BJ) single point of the bulk crystal in our DFT code, with a search for lower electronic states (30 atoms): 26 s on one H200.", "ωB97M-V single point of the bulk crystal in our DFT code, with a search for lower electronic states (30 atoms): 43 s on one H200."]}